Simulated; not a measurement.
{"formula": "C10H16N2O7", "space_group": "P1", "property": "relaxed structure and formation energy", "method": {"name": "r²SCAN+rVV10", "program": "dft", "known_error": "On molecular and organic crystals with hydrogen in our tests, none with a Hubbard U, it put 14 formation energies 0.1 eV per atom below their measured enthalpies, and made volumes 5% too small, on average. Its competing phases and elements may have used one too. Put on one zero, their energies agreed within 0.13 meV per atom in nine of ten, but about one magnetic run in fifty ended in another state."}, "notes": ["The hull is built from a list of measured and predicted phases of these elements, in the same method. Most of those were relaxed by a learned potential and then loosely by DFT, which in a few left the potential's cell as it was.", "The formation energy leaves out zero-point energy, which matters with so much hydrogen, and in our tests those of compounds rich in N–H bonds lay 0.06 to 0.19 eV per atom below their measured enthalpies.", "An organic compound can lie far above the hull and still keep, since its bonds change only over high barriers.", "The groups are judged by their atoms' distances, and leave out bonds to metals.", "A label such as C1 counts that element's sites, in the structure's order.", "The formation energy is relative to graphite, H₂ molecules, O₂ molecules and N₂ molecules.", "Our list of phases has no other structure of this formula, so none was compared.", "The gap in r²SCAN+rVV10 is typically 20 to 30% too narrow, by our tests."], "structure": {"cell": {"a": 7.121, "b": 9.781, "c": 10.53, "alpha": 117.76, "beta": 105.8, "gamma": 91.56}, "sites": [["C", "1a", 0, 0, 0], ["C", "1a", 0.0159, 0.8305, 0.9288], ["C", "1a", 0.0581, 0.7562, 0.0138], ["C", "1a", 0.0772, 0.5965, 0.9465], ["C", "1a", 0.0929, 0.0966, 0.6962], ["C", "1a", 0.1094, 0.0901, 0.5514], ["C", "1a", 0.2425, 0.3869, 0.3427], ["C", "1a", 0.3213, 0.0815, 0.5442], ["C", "1a", 0.4543, 0.375, 0.3407], ["C", "1a", 0.5173, 0.7413, 0.8248], ["C", "1a", 0.5323, 0.5092, 0.3223], ["C", "1a", 0.5361, 0.8186, 0.9799], ["C", "1a", 0.5779, 0.5099, 0.838], ["C", "1a", 0.5749, 0.741, 0.0622], ["C", "1a", 0.5966, 0.5819, 0.9882], ["C", "1a", 0.5931, 0.8211, 0.2261], ["C", "1a", 0.7423, 0.502, 0.3132], ["C", "1a", 0.879, 0.0999, 0.6952], ["C", "1a", 0.9891, 0.7441, 0.7718], ["C", "1a", 1.0081, 0.5901, 0.7091], ["H", "1a", 0.0155, -0.019, 0.4539], ["H", "1a", 0.0652, 0.404, 0.7414], ["H", "1a", 0.0209, 0.0503, 0.1205], ["H", "1a", 0.0459, 0.6808, 0.3565], ["H", "1a", 0.0776, 0.8169, 0.134], ["H", "1a", 0.1199, 0.4035, 0.9687], ["H", "1a", 0.127, 0.5789, 0.136], ["H", "1a", 0.1332, 0.2622, 0.5088], ["H", "1a", 0.1104, 0.0678, 0.9865], ["H", "1a", 0.1321, -0.0119, 0.6944], ["H", "1a", 0.2542, 0.7736, 0.3999], ["H", "1a", 0.3481, 0.208, 0.8574], ["H", "1a", 0.4352, 0.4955, 0.2146], ["H", "1a", 0.4512, 0.2646, 0.2403], ["H", "1a", 0.4717, 0.7511, 0.6291], ["H", "1a", 0.4826, 0.9278, 0.7897], ["H", "1a", 0.4656, 0.7736, 0.2419], ["H", "1a", 0.5291, 0.529, 0.6467], ["H", "1a", 0.5196, 0.9407, 0.0323], ["H", "1a", 0.5315, 0.2951, 0.4818], ["H", "1a", 0.5947, 0.3893, 0.7734], ["H", "1a", 0.6002, 0.9476, 0.2741], ["H", "1a", 0.6048, 0.984, 0.5823], ["H", "1a", 0.6304, 0.5171, 0.0489], ["H", "1a", 0.631, 0.2381, 0.0248], ["H", "1a", 0.666, 0.7144, 0.4807], ["H", "1a", 0.6528, 0.1822, 0.8651], ["H", "1a", 0.7247, 0.7992, 0.2912], ["H", "1a", 0.8552, 0.0167, 0.9452], ["H", "1a", 0.9533, 0.7968, 0.6999], ["H", "1a", 0.9789, 0.372, 0.2165], ["H", "1a", 0.9918, 0.5168, 0.5908], ["O", "1a", 0.0448, 0.2229, 0.5457], ["O", "1a", 0.1214, 0.3598, 0.2119], ["O", "1a", 0.1302, 0.722, 0.3175], ["O", "1a", 0.1968, 0.4202, 0.4559], ["O", "1a", 0.2141, 0.2314, 0.8262], ["O", "1a", 0.3911, 0.1662, 0.5035], ["O", "1a", 0.4067, 0.9844, 0.5772], ["O", "1a", 0.5313, 0.6558, 0.4442], ["O", "1a", 0.5659, 0.1646, 0.9163], ["O", "1a", 0.5796, 0.3855, 0.4749], ["O", "1a", 0.7561, 0.972, 0.5874], ["O", "1a", 0.7681, 0.3782, 0.2075], ["O", "1a", 0.8315, 0.214, 0.7888], ["O", "1a", 0.8702, 0.621, 0.4085], ["N", "1a", 0.0517, 0.5199, 0.7955], ["N", "1a", 0.1205, 0.5208, 0.0244], ["N", "1a", 0.4796, 0.8103, 0.7398], ["N", "1a", 0.5388, 0.5887, 0.7597]], "relaxed_in": "r²SCAN+rVV10", "before_relaxation": {"source": "a measured one from the Crystallography Open Database", "space_group": "P1", "cell": {"a": 7.176, "b": 9.936, "c": 10.716, "alpha": 117.53, "beta": 104.79, "gamma": 91.7}, "sites": [["C", "1a", 0, 0, 0], ["C", "1a", 0.0013, 0.831, 0.9279], ["C", "1a", 0.0356, 0.7577, 0.01], ["C", "1a", 0.0422, 0.5977, 0.9425], ["C", "1a", 0.067, 0.1025, 0.6921], ["C", "1a", 0.0885, 0.0971, 0.5524], ["C", "1a", 0.2224, 0.3969, 0.3508], ["C", "1a", 0.3002, 0.0936, 0.5472], ["C", "1a", 0.432, 0.3845, 0.345], ["C", "1a", 0.4889, 0.7541, 0.8233], ["C", "1a", 0.5084, 0.5137, 0.3231], ["C", "1a", 0.5173, 0.836, 0.9765], ["C", "1a", 0.5363, 0.529, 0.8424], ["C", "1a", 0.5535, 0.7616, 0.0582], ["C", "1a", 0.5639, 0.6045, 0.9878], ["C", "1a", 0.5825, 0.8488, 0.2219], ["C", "1a", 0.7177, 0.5076, 0.314], ["C", "1a", 0.8545, 0.108, 0.6922], ["C", "1a", 0.9687, 0.7459, 0.7742], ["C", "1a", 0.9763, 0.5941, 0.7117], ["H", "1a", 0.0051, 0.0036, 0.4669], ["H", "1a", 0.0162, 0.4367, 0.7524], ["H", "1a", 0.0326, 0.0409, 0.105], ["H", "1a", 0.0342, 0.6917, 0.3474], ["H", "1a", 0.0549, 0.8131, 0.1111], ["H", "1a", 0.0722, 0.4277, 0.9714], ["H", "1a", 0.0862, 0.5667, 0.1074], ["H", "1a", 0.0922, 0.2537, 0.5084], ["H", "1a", 0.0945, 0.0495, 0.9784], ["H", "1a", 0.1047, 0.0098, 0.6952], ["H", "1a", 0.2122, 0.7577, 0.3774], ["H", "1a", 0.3012, 0.2057, 0.8494], ["H", "1a", 0.4238, 0.5024, 0.23], ["H", "1a", 0.4327, 0.2852, 0.2616], ["H", "1a", 0.4422, 0.7617, 0.6444], ["H", "1a", 0.4532, 0.9137, 0.7804], ["H", "1a", 0.4789, 0.8088, 0.2437], ["H", "1a", 0.4822, 0.5497, 0.6714], ["H", "1a", 0.5115, 0.9406, 0.0222], ["H", "1a", 0.5142, 0.3077, 0.4724], ["H", "1a", 0.5435, 0.4246, 0.7959], ["H", "1a", 0.581, 0.956, 0.2525], ["H", "1a", 0.5832, 0.9997, 0.5884], ["H", "1a", 0.5901, 0.5529, 0.0421], ["H", "1a", 0.5922, 0.2367, 0.0154], ["H", "1a", 0.6142, 0.7027, 0.4654], ["H", "1a", 0.6182, 0.1967, 0.8824], ["H", "1a", 0.7059, 0.8371, 0.2738], ["H", "1a", 0.8722, 0.0184, 0.9633], ["H", "1a", 0.9423, 0.794, 0.7166], ["H", "1a", 0.9442, 0.3677, 0.2344], ["H", "1a", 0.9558, 0.5372, 0.6105], ["O", "1a", 0.021, 0.2267, 0.5455], ["O", "1a", 0.1002, 0.3641, 0.2229], ["O", "1a", 0.1118, 0.7269, 0.3148], ["O", "1a", 0.182, 0.4362, 0.464], ["O", "1a", 0.1856, 0.2338, 0.8194], ["O", "1a", 0.369, 0.1772, 0.5098], ["O", "1a", 0.3868, 0.9999, 0.5806], ["O", "1a", 0.5011, 0.659, 0.439], ["O", "1a", 0.5452, 0.179, 0.9232], ["O", "1a", 0.5555, 0.3968, 0.4767], ["O", "1a", 0.7333, 0.9867, 0.5885], ["O", "1a", 0.7469, 0.3855, 0.2152], ["O", "1a", 0.8108, 0.2199, 0.7849], ["O", "1a", 0.8395, 0.6257, 0.403], ["N", "1a", 0.0135, 0.524, 0.7957], ["N", "1a", 0.0776, 0.522, 0.0172], ["N", "1a", 0.4527, 0.8193, 0.738], ["N", "1a", 0.4981, 0.6032, 0.7623]]}}, "values": {"formation_energy_eV_per_atom": -0.541, "energy_above_hull_meV_per_atom": 149, "cohesive_energy_eV_per_atom": 4.66, "band_gap_eV": 3.33, "gap_is_direct": true, "least_direct_gap_eV": 3.33, "density_g_per_cm3": 1.49, "volume_Å3_per_atom": 8.77, "magnetic_order": "none", "covalent_groups_of_non_metals_per_formula_unit": {"C6H9N2": 1, "C4H5O6": 1, "H2O": 1}, "dimensions_of_bonding": 1, "is_polar": true, "nearest_neighbours_Å": {"H–O": 0.97, "H–N": 1.01, "C–H": 1.08, "C–O": 1.22, "C–N": 1.33, "C–C": 1.36}, "neighbours": {"C1 and C16": "3 H at 1.09 to 1.10 Å and 1 C at 1.49 Å", "C2 and C14": "3 C at 1.37 to 1.49 Å", "C3, C12, C15 and C19": "1 H at 1.08 Å and 2 C at 1.36 to 1.41 Å (C–C–C 119 to 121°)", "C4 and C10": "2 N at 1.33 to 1.36 Å and 1 C at 1.41 Å", "C5, C6, C9 and C11": "1 H at 1.10 Å, 1 O at 1.40 to 1.41 Å and 2 C at 1.52 to 1.53 Å", "C7, C8, C17 and C18": "2 O at 1.22 to 1.31 Å (125 to 127° apart) and 1 C at 1.52 to 1.53 Å", "C13 and C20": "1 H at 1.08 Å, 1 N at 1.35 Å and 1 C at 1.36 Å (N–C–C 121°)", "H1, H3, H5, H9, H10, H13, H14, H17, H19, H21, H22, H24, H28, H29, H30 and H32": "1 C at 1.08 to 1.10 Å", "H2, H6, H7, H15 and H18": "1 N at 1.02 to 1.03 Å, facing 1 O at 1.76 to 1.96 Å (N–H···O 145 to 165°)", "H4, H12, H20 and H25": "1 O at 0.98 to 0.99 Å, facing 1 O at 1.65 to 1.73 Å (O–H···O 163 to 176°)", "H8, H26 and H27": "1 O at 0.98 Å, facing 1 O at 1.77 to 1.95 Å (O–H···O 123 to 174°)", "H11": "1 O at 0.97 Å, facing 1 O at 2.03 Å (O–H···O 143°)", "H16": "1 N at 1.01 Å, facing 1 O at 2.03 Å (N–H···O 165°)", "H23": "2 O at 1.08 and 1.40 Å (173° apart)", "H31": "1 O at 1.04 Å, facing 1 O at 1.48 Å (O–H···O 175°)", "O1, O2, O5, O8, O10 and O11": "1 H at 0.98 to 1.08 Å and 1 C at 1.30 to 1.41 Å", "O3 and O9": "2 H at 0.97 to 0.98 Å (105° apart)", "O4, O6, O12, O13 and O14": "1 C at 1.22 to 1.27 Å", "O7": "1 C at 1.27 Å and 1 H at 1.40 Å", "N1 and N4": "1 H at 1.03 Å and 2 C at 1.35 to 1.36 Å (C–N–C 123°)", "N2 and N3": "2 H at 1.01 to 1.03 Å (119 to 122° apart) and 1 C at 1.33 Å"}, "lowest_mixture_of_other_formulas": [{"formula": "(NH4)2CO3·H2O", "space_group": "Pnma", "share_of_atoms": 0.486, "formation_energy_eV_per_atom": -0.855, "structure_is_from": "OQMD"}, {"formula": "H2O", "space_group": "R-3", "share_of_atoms": 0.257, "formation_energy_eV_per_atom": -1.067, "structure_is_from": "the Materials Project"}, {"formula": "C", "share_of_atoms": 0.257}], "energy_above_that_mixture_meV_per_atom": 149}, "measured": ["The calculation began from the structure of COD 2239928 (Jovita et al., Acta Crystallographica E, 2014, doi:10.1107/S160053681401842X)."], "notes_on_the_results": {"notes": ["DFT reaches this structure both by itself and after a learned potential has taken the relaxation's first steps. No distortion of lower symmetry was looked for, except any that an order of spins or orbitals brings, so the crystal may be unstable against one.", "The strongest bonds, judged by their lengths, form chains and separate C₆H₉N₂, C₄H₅O₆ and H₂O groups, and the shortest contact between those is H–O at 1.48 Å. That joins two of one kind of part, and not parts of different kinds. Between atoms other than H it is O–O at 2.52 Å.", "No moments survive from a start with parallel spins.", "The band gap is direct, at the zone-boundary point k = (0, 0.5, −0.5). The valence bands are as high at the zone-boundary point k = (0, 0, 0.5), to within 0.01 eV. Here k is in the reciprocal axes of the conventional cell."]}, "run_times": {"relaxation_and_ground_state": ["The learned potential PET-MAD, first guess at the structure, which DFT may not use (70 atoms): 96 s on 4 vCPUs (AMD EPYC).", "r²SCAN+rVV10 single point, 2 runs (70 atoms, 24 k-points, spin-polarised): 39 to 45 s each on 16 vCPUs (AMD EPYC).", "r²SCAN+rVV10 relaxation, 4 runs (70 atoms): from 23 s (12 k-points, 7 steps) to 1.7 min (24 k-points, 15 steps) on 16 vCPUs (AMD EPYC), summing to 3.8 min.", "r²SCAN+rVV10 single point with band energies, 2 runs (70 atoms, 24 k-points): 40 s (bands at 15 k-points) and 61 s (bands at 76 k-points) on 16 vCPUs (AMD EPYC).", "Together these used 1.9 vCPU-hours."]}}